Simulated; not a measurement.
{"formula": "GdCoTeO6", "space_group": "P-31c", "property": "relaxed structure and formation energy", "method": {"name": "r²SCAN+U (U = 2.3 eV on Co)", "program": "dft", "known_error": "On oxides and halides with a U in our tests, it missed measured formation enthalpies by 0.03 eV per atom and volumes by 1% on average. Its competing phases and elements may have used any of our builds. Put on one zero, their energies agreed within 0.13 meV per atom in nine of ten, but about one magnetic run in fifty ended in another state."}, "notes": ["A learned potential took the relaxation's first steps, and DFT finished it. No distortion of lower symmetry was looked for, except any that an order of spins or orbitals brings, so the crystal may be unstable against one.", "The values with spin–orbit coupling rest on a further run, with no atom moved and the spins started along c. All the others leave it out.", "The hull is built from a list of measured and predicted phases of these elements, in the same method. Most of those were relaxed by a learned potential and then loosely by DFT, which in a few left the potential's cell as it was.", "The energies of the metals with a U, and of O₂, F₂ and Cl₂, each have a shift that is fitted to measured formation enthalpies.", "Our list of phases has no other structure of this formula, so none was compared.", "In our tests on oxides, the gap in r²SCAN with a U missed measured ones by 0.5 eV on average, and was about as often too wide as too narrow.", "r²SCAN+U can choose the wrong magnetic order, or give one to a crystal that really has none."], "caution": "Some of these results are doubtful; see the notes after them.", "structure": {"cell": {"a": 5.02, "c": 9.998}, "sites": [["Gd", "2b", 0, 0, 0], ["Co", "2c", "1/3", "2/3", 0.25], ["Te", "2d", "2/3", "1/3", 0.25], ["O", "12i", 0.0021, 0.3672, 0.1434]], "relaxed_in": "r²SCAN+U (U = 2.3 eV on Co)", "before_relaxation": {"source": "a guess, made by putting other elements into another crystal's structure, and relaxing or resizing it with learned potentials", "space_group": "P-31c", "cell": {"a": 5.007, "c": 10.004}, "sites": [["Gd", "2b", 0, 0, 0], ["Co", "2c", "1/3", "2/3", 0.25], ["Te", "2d", "2/3", "1/3", 0.25], ["O", "12i", 0.0025, 0.3676, 0.1435]]}}, "values": {"formation_energy_eV_per_atom": -2.042, "energy_above_hull_meV_per_atom": 0, "band_gap_eV": 3.17, "gap_is_direct": false, "least_direct_gap_eV": 3.19, "density_g_per_cm3": 6.69, "volume_Å3_per_atom": 12.12, "magnetic_order": "ferromagnetic", "kind_of_order_is_decided_in_this_method": false, "net_moment_μB_per_formula_unit": 7.0, "formation_energy_with_spin_orbit_eV_per_atom": -2.034, "band_gap_with_spin_orbit_eV": 3.16, "dimensions_of_bonding": 3, "is_polar": false, "nearest_neighbours_Å": {"Co–O": 1.91, "Te–O": 1.93, "Gd–O": 2.33}, "neighbours": {"Gd": "6 O at 2.33 Å [GdO₆ octahedron, angles 86 to 94°]", "Co": "6 O at 1.91 Å [CoO₆ octahedron, angles 82 to 94°]", "Te": "6 O at 1.93 Å [TeO₆ octahedron, angles 82 to 94°]", "O": "1 Co at 1.91 Å, 1 Te at 1.93 Å (Co–O–Te 98°) and 1 Gd at 2.33 Å"}, "shortest_distances_of_other_pairs_Å": {"Gd–Co": 3.83}, "lowest_mixture_of_other_formulas": [{"formula": "Gd2TeO6", "space_group": "P2_12_12_1", "share_of_atoms": 0.5, "formation_energy_eV_per_atom": -2.817, "structure_is_from": "the Materials Project"}, {"formula": "CoTeO4", "space_group": "P2_1/c", "share_of_atoms": 0.333, "formation_energy_eV_per_atom": -1.258, "structure_is_from": "the Materials Project"}, {"formula": "Co3O4", "space_group": "Fd-3m", "share_of_atoms": 0.13, "formation_energy_eV_per_atom": -1.309, "structure_is_from": "the Materials Project"}, {"formula": "O2", "share_of_atoms": 0.037}], "energy_above_that_mixture_meV_per_atom": -44}, "notes_on_the_results": {"notes": ["Another state ties with parallel spins, which are shown by convention.", "The lowest orders that were compared lie within 1 meV per magnetic atom of each other, so in this method the crystal would order only below about 10 K, if at all, unless other pairs of spins couple more strongly.", "Through its 6 O, Gd shares corners with 6 Co and 6 Te. Through its 6 O, Co shares edges with 3 Te, and corners with 6 Gd. Through its 6 O, Te shares edges with 3 Co, and corners with 6 Gd.", "The formation energy is relative to ferromagnetic hcp Gd, Co's fitted energy, trigonal Te and O₂'s fitted energy.", "The relaxed crystal is itself among the listed phases, one built by analogy with a form of LaFeTeO₆.", "The magnetic order is undecided, since the lowest states are too close to rank with confidence.", "The gap depends on the order: in r²SCAN+U and on the same k-points, another state, with opposed spins and no net moment, has a gap that is 0.05 eV wider.", "Occupations of the d shells' natural orbitals, out of 1 for each spin, with U = 2.3 eV on Co: Co, 0.99 × 3, 0.32 × 2 in both spins.", "The band gap is indirect, from M to a point near k = (0.25, 0.25, 0.4). Both edges of the gap belong to the majority spin. The least direct gap within one spin lies at a point near k = (0.55, −0.26, 0.46). Here k is in the reciprocal axes of the conventional cell."]}, "run_times": {"relaxation_and_ground_state": ["The learned potential PET-OMat, first guess at the structure, which DFT may not use (18 atoms): 9 s on 4 vCPUs (AMD EPYC).", "r²SCAN+U single point, 7 runs (18 atoms, spin-polarised): from 14 s (48 k-points, light settings) to 22 s (48 k-points) on 4 vCPUs (Intel Xeon), summing to 2.2 min.", "r²SCAN+U single point, 13 runs (spin-polarised): from 10 s (18 atoms, 192 k-points, light settings) to 5.9 min (72 atoms, 24 k-points, light settings) on 16 vCPUs (Intel Xeon), summing to 13 min.", "r²SCAN+U search for the lowest filling of the orbitals, 2 runs (18 atoms, 12 k-points, spin-polarised, light settings): 15 to 22 min each on 4 vCPUs (Intel Xeon).", "r²SCAN+U relaxation (18 atoms, 48 k-points, spin-polarised, 5 steps): 17 s on 16 vCPUs (Intel Xeon).", "r²SCAN+U single point with band energies, 4 runs (18 atoms, 256 k-points, spin-polarised): from 17 s (bands at 21 k-points) to 53 s (bands at 53 k-points) on 16 vCPUs (Intel Xeon), summing to 1.9 min.", "r²SCAN+U single point with band energies (18 atoms, 32 k-points, bands at 19 k-points, spin-polarised): 62 s on 4 vCPUs (Intel Xeon).", "r²SCAN+U+SOC single point with band energies (18 atoms, 32 k-points, bands at 19 k-points): 29 s on 16 vCPUs (Intel Xeon).", "Together these used 6.8 vCPU-hours."]}}